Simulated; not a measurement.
{"formula": "YMnFe4", "space_group": "F-43m", "property": "Bader charges", "method": {"name": "r²SCAN, with Bader's analysis of the density", "program": "our DFT code", "known_error": "In our tests on over 100 crystals, our DFT code's and VASP's mean charges of an element differed by 0.01 e in the median, and by about 0.3 e at most, in perchlorates, where our DFT code's match a calculation with all the electrons."}, "notes": ["A Bader charge is not an oxidation state: in a salt it's usually smaller, and in an alloy it also counts how the atoms share the space.", "Our own script averages the atoms' charges, and gives any maximum of the density on a bond between two like atoms of a non-metal or metalloid to those atoms.", "Electrons between the atoms, as in an electride, count as an atom's unless the density has a maximum there.", "The remaining notes are on the crystal's structure and ground state.", "r²SCAN puts the magnetic metals Cr, Fe and Co too low in energy beside many of their compounds, so one that has been made can seem unstable, most of all where that element is among its competing phases.", "r²SCAN can give a metal moments that are too large, or that the real one lacks, and can choose the wrong order."], "structure": {"cell": {"a": 7.104}, "sites": [["Y", "4a", 0, 0, 0], ["Mn", "4c", 0.25, 0.25, 0.25], ["Fe", "16e", 0.6247, 0.6247, 0.6247]], "relaxed_in": "r²SCAN", "starting_structure": "a calculated one from the Alexandria database"}, "values": {"mean_charges_e": {"Y": 1.48, "Mn": 0.26, "Fe": -0.43}, "mean_basin_volumes_Å3": {"Y": 14.2, "Mn": 15.2, "Fe": 15.1}}, "ground_state": {"method": "r²SCAN", "program": "our DFT code", "energy_above_hull_meV_per_atom": 116, "magnetic_order": "ferromagnetic"}, "run_times": {"this_property": ["Our DFT code, r²SCAN single point with Bader charges (6 atoms, 1,024 k-points, spin-polarised): 75 s on 4 vCPUs (Intel Xeon)."]}}